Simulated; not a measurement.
{"formula": "AlCrWO6", "space_group": "P-31c", "property": "effective masses", "method": {"name": "r²SCAN+U without spin–orbit coupling or phonons, as the bare bands' conductivity masses, averaged over each edge's carriers at 300 K", "program": "The DFT code and BoltzTraP2 26.3.1"}, "notes": ["A carrier's mass is the harmonic mean over directions.", "The distance to the next band is the least at one k-point, among the states within 0.1 eV of the edge.", "The masses are averaged over magnetic domains.", "Spin–orbit coupling on its heavy atoms can change the masses markedly.", "The moments are held in their order, which a real crystal may have lost at 300 K. Another order, even of nearly the same energy, can halve or double a heavy mass.", "These masses can depend strongly on the U, and with the same U two codes differed by a quarter in one of our tests. Real carriers in such a crystal may hop as small polarons, which are left out.", "The remaining notes are on the crystal's structure and ground state.", "In our tests on oxides, the gap in r²SCAN with a U missed measured ones by 0.5 eV on average, and was about as often too wide as too narrow.", "r²SCAN+U can choose the wrong magnetic order, or give one to a crystal that really has none."], "caution": "Some of these results are doubtful; see the notes after them.", "values": {"electron_mass_mₑ": 2.0, "electron_masses_by_direction_mₑ": {"in the ab plane": 2.4, "along c": 1.5}, "electron_density_of_states_mass_mₑ": 3.5, "effective_density_of_conduction_states_at_300_K_per_cm3": 1.7e+20, "distance_to_the_next_conduction_band_of_its_spin_eV": 0.0, "hole_mass_mₑ": 7.6, "hole_masses_by_direction_mₑ": {"in the ab plane": 12, "along c": 4.3}, "hole_density_of_states_mass_mₑ": 15, "effective_density_of_valence_states_at_300_K_per_cm3": 1.4e+21, "distance_to_the_next_valence_band_of_its_spin_eV": 0.0}, "structure": {"cell": {"a": 4.891, "c": 8.639}, "sites": [["Al", "2c", "1/3", "2/3", 0.25], ["Cr", "2b", 0, 0, 0], ["W", "2d", "2/3", "1/3", 0.25], ["O", "12i", 0.0027, 0.3442, 0.1313]], "relaxed_in": "r²SCAN+U (U = 1 eV on Cr and 3 eV on W)", "starting_structure": "a calculated one from the Alexandria database"}, "ground_state": {"method": "r²SCAN+U", "program": "dft", "energy_above_hull_meV_per_atom": 91, "magnetic_order": "antiferromagnetic"}, "notes_on_the_results": {"notes": ["The magnetic cell is twice as large as the crystal's primitive cell. That folds the bands, so the next band can be the same one, brought from another wavevector."], "on_the_method": {"known_error": "We have no test on magnets or on bands as narrow as its holes', whose masses depend strongly on the functional and the U, and whose real carriers often hop as small polarons."}}, "run_times": {"this_property": ["r²SCAN+U single point with band energies, 7 runs (36 atoms, 160 k-points, spin-polarised): from 36 s (bands at 1 k-point) to 2.3 min (bands at 320 k-points) on 16 vCPUs (AMD EPYC), summing to 10 min.", "BoltzTraP2, band interpolation and Boltzmann transport (36 atoms, 20 bands, 688 irreducible k-points): 28 s on 4 vCPUs (Intel Xeon).", "Together these used 2.8 vCPU-hours."]}}